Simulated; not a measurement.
{"property": "core-level binding energies and their shifts (XPS)", "surface": "bare β-Si₃N₄(10-10)", "species": "GaMe3 (trimethylgallium), after a reaction on the surface. It is split into CH3Ga (bonded to the surface's N) and 2 × CH3 (bonded to the surface's Si). Within the adsorbate 2 Ga–C bonds opened. Within the slab 1 Si–N bond opened.", "structure_from": "r²SCAN+rVV10 in our DFT code relaxed it, after a search with a learned potential. That search was for the whole adsorbate and met this product on the way, so other products may lie lower, and the barrier to it wasn't calculated. In that functional it lies at -7.35 eV from the clean slab and the free adsorbate.", "series": ["Core levels of the products of the adsorption of the compounds MMe3 on bare β-Si₃N₄(10-10), changing the central atom M"], "slab": "The slab was cut from the bulk crystal, with six planes of Si. Its lowest layers are held at the bulk's places, and their cut bonds are capped with H. Its top was annealed with the learned potential PET-MAD-S 1.6, and r²SCAN+rVV10 then chose among several forms. Here its cell has 36 Si, 48 N, 21 H, Ga and 3 C in all, on 1.32 nm², which makes 0.76 of the added species per nm². This is the cleaved face, on which half of the threefold Si atoms have sunk towards a fourth N. It has states in the gap.", "definition": "A binding energy is the energy that takes one electron out of that atom's core shell, with the other electrons relaxed and the nuclei held, as in the main line of an X-ray photoelectron spectrum (XPS). It counts from the clean face's vacuum level, with the substrate's own lines held where they are on the clean face, as spectra are aligned in practice. A measured spectrum counts from the sample's Fermi level, and so lies several eV lower, so it's the distances between the lines here, the substrate's included, that compare with one. A shift is this line less the other, so that a positive one is a higher binding energy. Its initial-state part is the change in the depth of the shell's Kohn–Sham level without a hole, and its final-state part is the rest, which is negative where the hole is better screened. Satellites, multiplets and vibrations are left out.", "method": "Plane-wave PAW DFT in VASP 6.6.1, in r²SCAN, HSE06 and PBEsol, all on that one structure, with a cutoff of 450 eV, real-space projectors, Gaussian smearing of 0.05 eV, the Γ point, and the Coulomb kernel cut off across the vacuum. The PAW files are Si_GW, N_GW, H, Ga_d and C. Each energy is the difference of two self-consistent total energies, with and without the hole (ΔSCF). The hole is spherical and has no spin, and the rest of the core is frozen. The runs have no spin. The electron leaves the slab. Our own classical correction turns the thin slab, with a hole in every cell, into a thick solid with one hole. It treats the hole as a charge in a layered dielectric (after Komsa and Pasquarello, Phys. Rev. Lett. 110, 095505, 2013), whose permittivity is the slab's own answer to a field in r²SCAN. With a hole the bands' fillings are held, with few or no empty bands, so VASP's warnings of too few bands and of their order are expected. The energy is minimised until a step gains under 3 meV, or for at most 16 steps (twice, if those still gain over 30), in PBEsol from the ground state's orbitals, and then in each other functional from the last one's. That aims at the state which grows out of the ground state, though where the hole pulls an empty level down, electrons can drift into it. Charges are Bader's, from critic2, and count the hole's own. They're only a rough guide to a shift, since a hole makes its atom's basin swell, and the border between two atoms of one element moves easily. So a species' gain of Bader electrons overstates what the hole draws from the slab, most of all where its atom is bonded to the surface. A bond here is a distance within about 0.4 Å of the sum of two covalent radii.", "scale": "The calculation gives only differences, so each functional is made to match one measured line of each element, which no shift depends on: Ga 2p3/2 at 1116.4 eV from the Fermi level in gallium (as given by the X-Ray Data Booklet), with HSE06 made to match r²SCAN on GaMe3 gas instead; C 1s at 290.84 eV in CH4 gas (as given by Wang and Chong, 2025); N 1s at 405.52 eV in NH3 gas (as given by Jana and Herbert, 2023); Si 2p3/2 at 107.1 eV in SiH4 gas (our estimate from the 107.3 eV that Ozaki et al., 2016 give for Si 2p, which we take for the doublet's centre). ", "known_errors": "Our lab check was on OH, water and small molecules on oxides, half of them on TiO₂. r²SCAN missed 14 measured shifts between two lines of one element in one sample by 0.30 eV on average, or 11% of their mean size (HSE06 by 0.31 eV and PBEsol by 0.29 eV), and by 1.1 at most, and had the right sign in 14 of the 14 of 0.2 eV or more. It missed 4 distances between lines of unlike elements by 0.34 eV on average, or 0.16% (HSE06 by 0.26 eV and PBEsol by 0.53 eV), and by 0.5 at most. That met our own marks. It had no case like this one, with such a species on this sort of substrate, so these values' errors may be larger. The scale of Ga is set in a metallic crystal, and carries over to other materials less well. On such scales r²SCAN's binding energies of gases were off from measurements by -0.1 to +0.1 eV for Sn, -1.2 to -0.3 eV for Ti, -1.1 to -0.3 eV for Cr, +0.3 to +0.4 eV for Fe and +0.2 to +0.9 eV for Co (at most 0.3%), and no other element was tested. A distance between such a line and another element's has that error too, and shifts between like compounds should be surer. On the molecules by which we chose the PAW files, r²SCAN's shifts differed on average from those of all-electron PySCF, whose whole core relaxes, by 0.04 eV for Ga (2%; 4 molecules; 0.29 eV in the final-state part alone), 0.05 eV for C (1%; 10 molecules; 0.03 eV in the final-state part alone), 0.04 eV for N (1%; 8 molecules; 0.02 eV in the final-state part alone) and 0.18 eV for Si (7%; 6 molecules; 0.11 eV in the final-state part alone). In tests on a few insulators and semiconductors, a line moved by 0.03 eV on average and 0.16 at most with the holes twice as far apart, at the same coverage (21 holes, in PBEsol); by 0.03 eV on average and 0.10 at most with a thicker slab (9 holes, in PBEsol); by 0.01 eV on average and 0.08 at most with a finer k-mesh (15 holes, in PBEsol); by 0.03 eV on average and 0.13 at most with a cutoff of 600 eV and exact projectors (9 holes, in r²SCAN). Between our thin slabs of one compound, the distance of the substrate's own lines from each other varies by up to about 0.4 eV (0.7 in SrTiO₃). No shift of a surface species from a free molecule was checked against measurements, and such a one also has the error of the face's vacuum level. The lines are for this coverage, and include the field of the species in the other cells. In three PBEsol tests outside metals, a quarter of the coverage moved a line by 0.14 to 0.37 eV, or 14 to 27% of the species' change to the vacuum level. A line also depends on its structure: bonds 0.02 Å shorter moved one molecule's Hf 4f by 0.22 eV.", "substrate": {"about": "Its own lines are of a hole on one atom near the clean slab's middle, which is only 2 Å under its outermost atoms, moved by their initial-state shifts to the mean of that element's atoms there.", "binding_energy_eV": {"Si 2p3/2": {"r²SCAN": 107.39, "HSE06": 107.44, "PBEsol": 107.27}, "N 1s": {"r²SCAN": 403.51, "HSE06": 403.59, "PBEsol": 403.66}}, "standard_deviation_of_those_atoms'_levels_in_r²SCAN_eV": {"Si": 0.34, "N": 0.62}, "electronic_permittivity_in_the_slab's_middle_in_r²SCAN": 4.0, "change_of_the_vacuum_level_from_the_clean_face's_in_r²SCAN_eV": -1.07}, "lines": [{"line": "Ga 2p3/2", "atom": "Ga1", "which_is": "Ga in CH3Ga, bonded to C, and to 2 N of the surface", "atoms_like_it_with_itself": 1, "bond_lengths_ang": {"C": [1.92], "surface N": [1.89, 1.89]}, "height_over_the_clean_face's_outermost_heavy_atom_ang": 1.2, "binding_energy_eV": {"r²SCAN": 1123.84, "HSE06": 1123.91, "PBEsol": 1123.68}, "shifts": [{"from": "free GaMe3's Ga bonded to 3 C", "eV": {"r²SCAN": 0.68, "HSE06": 0.75, "PBEsol": 0.61}, "initial-state_part_in_r²SCAN_eV": 2.01, "final-state_part_in_r²SCAN_eV": -1.33}], "in_r²SCAN": {"bader_charge_without_and_with_the_hole_e": [1.49, 1.77], "species'_gain_of_bader_electrons_with_the_hole": 0.45, "correction_for_the_hole's_images_already_included_eV": 2.12}}, {"line": "C 1s", "atom": "C2", "which_is": "C in CH3, bonded to 3 H, and to Si of the surface", "atoms_like_it_with_itself": 2, "bond_lengths_ang": {"H": [1.09, 1.09, 1.09], "surface Si": [1.84]}, "height_over_the_clean_face's_outermost_heavy_atom_ang": 2.4, "binding_energy_eV": {"r²SCAN": 290.22, "HSE06": 290.27, "PBEsol": 290.27}, "shifts": [{"from": "free GaMe3's C bonded to 3 H and Ga", "eV": {"r²SCAN": 0.65, "HSE06": 0.67, "PBEsol": 0.6}, "initial-state_part_in_r²SCAN_eV": 1.47, "final-state_part_in_r²SCAN_eV": -0.82}], "in_r²SCAN": {"bader_charge_without_and_with_the_hole_e": [-0.81, -1.43], "species'_gain_of_bader_electrons_with_the_hole": 0.22, "range_of_the_like_atoms'_initial-state_shifts_from_this_one_eV": [0.0, 0.19], "correction_for_the_hole's_images_already_included_eV": 2.3}}, {"line": "C 1s", "atom": "C3", "which_is": "C in CH3Ga, bonded to 3 H and Ga", "atoms_like_it_with_itself": 1, "bond_lengths_ang": {"H": [1.09, 1.09, 1.09], "Ga": [1.92]}, "height_over_the_clean_face's_outermost_heavy_atom_ang": 3.1, "binding_energy_eV": {"r²SCAN": 290.58, "HSE06": 290.62, "PBEsol": 290.64}, "shifts": [{"from": "free GaMe3's C bonded to 3 H and Ga", "eV": {"r²SCAN": 1.0, "HSE06": 1.03, "PBEsol": 0.96}, "initial-state_part_in_r²SCAN_eV": 2.13, "final-state_part_in_r²SCAN_eV": -1.13}], "in_r²SCAN": {"bader_charge_without_and_with_the_hole_e": [-0.45, -1.23], "species'_gain_of_bader_electrons_with_the_hole": 0.3, "correction_for_the_hole's_images_already_included_eV": 2.37}}, {"line": "N 1s", "atom": "N4", "which_is": "surface N bonded to 2 Si, and to Ga of the species", "atoms_like_it_with_itself": 2, "bond_lengths_ang": {"Si": [1.69, 1.69], "species Ga": [1.89]}, "height_over_the_clean_face's_outermost_heavy_atom_ang": 0.0, "binding_energy_eV": {"r²SCAN": 402.67, "HSE06": 402.76, "PBEsol": 402.87}, "shifts": [{"from": "the substrate's own line", "eV": {"r²SCAN": -0.84, "HSE06": -0.83, "PBEsol": -0.79}, "initial-state_part_in_r²SCAN_eV": -0.76, "final-state_part_in_r²SCAN_eV": -0.08}], "in_r²SCAN": {"bader_charge_without_and_with_the_hole_e": [-2.1, -1.61], "correction_for_the_hole's_images_already_included_eV": 1.99}}, {"line": "Si 2p3/2", "atom": "Si5", "which_is": "surface Si bonded to 3 N, and to C of the species", "atoms_like_it_with_itself": 2, "bond_lengths_ang": {"N": [1.72, 1.72, 1.77], "species C": [1.84]}, "height_over_the_clean_face's_outermost_heavy_atom_ang": 0.5, "binding_energy_eV": {"r²SCAN": 107.48, "HSE06": 107.53, "PBEsol": 107.39}, "shifts": [{"from": "the substrate's own line", "eV": {"r²SCAN": 0.09, "HSE06": 0.09, "PBEsol": 0.12}, "initial-state_part_in_r²SCAN_eV": -0.08, "final-state_part_in_r²SCAN_eV": 0.17}], "in_r²SCAN": {"bader_charge_without_and_with_the_hole_e": [3.03, 2.75], "range_of_the_like_atoms'_initial-state_shifts_from_this_one_eV": [0.0, 0.19], "correction_for_the_hole's_images_already_included_eV": 2.06}}, {"line": "N 1s", "atom": "N6", "which_is": "surface N bonded to 3 Si", "atoms_like_it_with_itself": 1, "bond_lengths_ang": {"Si": [1.73, 1.74, 1.74]}, "height_over_the_clean_face's_outermost_heavy_atom_ang": -2.0, "binding_energy_eV": {"r²SCAN": 403.38, "HSE06": 403.46, "PBEsol": 403.51}, "shifts": [{"from": "the substrate's own line", "eV": {"r²SCAN": -0.13, "HSE06": -0.13, "PBEsol": -0.15}, "initial-state_part_in_r²SCAN_eV": -0.1, "final-state_part_in_r²SCAN_eV": -0.03}], "in_r²SCAN": {"bader_charge_without_and_with_the_hole_e": [-2.31, -1.73], "correction_for_the_hole's_images_already_included_eV": 1.88}}], "agreement_of_the_functionals": {"shifts_whose_sign_they_agree_on": 5, "shifts_whose_sign_they_disagree_on": 0, "other_shifts_within_0.1_eV_of_zero_in_one_or_more": 1, "their_mean_span": "0.06 eV, or 11% of the shifts' mean size"}, "clean_face's_top_atoms'_binding_energies_in_r²SCAN_eV": ["N bonded to 2 Si, 0.0 Å deep: 400.91", "Si bonded to 3 N, 0.1 Å deep: 108.28", "N bonded to 3 Si, 0.4 Å deep: 403.96", "Si bonded to 4 N, 0.7 Å deep: 106.92", "Si bonded to 4 N, 0.6 Å deep: 108.38", "N bonded to 4 Si, 1.9 Å deep: 404.13"], "structure": {"about": "In Å, with z along the outward normal. The atoms with lines are numbered, and the rest of the species and the slab's nearest atoms follow.", "cell_ang": [[11.558, 0.0, 0.0], [-1.572, 11.451, 0.0], [0.0, 0.0, 20.0]], "atoms": ["Ga1 0.00 0.00 0.00", "C2 2.45 2.80 1.16", "C3 0.10 0.10 1.92", "N4 0.93 -1.09 -1.23", "Si5 2.46 2.82 -0.68", "N6 -1.10 -1.28 -3.22", "H 2.79 1.84 1.56", "H 3.13 3.57 1.52", "H 1.46 3.01 1.56", "H 1.11 -0.12 2.26", "H -0.59 -0.62 2.36", "H -0.19 1.10 2.26", "C -2.68 -3.07 1.10", "H -3.72 -2.96 1.43", "H -2.35 -4.06 1.44", "H -2.08 -2.32 1.61", "Si 0.07 -2.12 -2.25", "Si 1.98 0.04 -1.94", "N 1.94 4.33 -1.31", "N 4.04 2.51 -1.30", "Si -1.25 -1.42 -4.95", "Si -2.10 -0.23 -2.26", "N 1.37 1.58 -1.32", "Si -2.57 -2.95 -0.74", "N -1.21 0.77 -1.23", "N -0.21 -0.22 -5.62", "N 1.83 -0.08 -3.65", "Si -0.25 1.97 -1.94", "N -0.90 -3.20 -1.22", "N -3.05 -1.33 -1.22", "N -0.71 -3.01 -5.40", "N -2.90 -1.10 -5.40", "N 3.09 -2.94 -1.19", "N 1.05 -3.20 -3.21", "N -3.30 0.60 -3.21", "N 3.69 -0.20 -1.66", "N -3.57 -4.08 -1.51", "Si 0.70 0.82 -4.58", "Si 4.77 1.09 -1.75", "Si 0.43 4.87 -1.75"]}, "run_times": ["the ground state of a slab in VASP, in PBEsol and then r²SCAN and then HSE06, with its answer to a field (109 atoms): 629 s on 16 vCPUs (AMD EPYC).", "a core hole of a slab in VASP, in PBEsol and then r²SCAN and then HSE06, 6 runs (109 atoms): 308 to 408 s each on 16 vCPUs (AMD EPYC, Intel Xeon)."]}